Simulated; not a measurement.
{"formula": "Ni3IrGa2", "space_group": "P2/m", "property": "Bader charges", "method": {"name": "r²SCAN, with Bader's analysis of the density", "program": "our DFT code", "known_error": "In our tests on over 100 crystals, our DFT code's and VASP's mean charges of an element differed by 0.01 e in the median, and by about 0.3 e at most, in perchlorates, where our DFT code's match a calculation with all the electrons."}, "notes": ["Sites are numbered by element in the order of the structure's list, and are given only where an element's atoms differ by 0.05 e or more.", "A Bader charge is not an oxidation state: in a salt it's usually smaller, and in an alloy it also counts how the atoms share the space.", "Our own script averages the atoms' charges, and gives any maximum of the density on a bond between two like atoms of a non-metal or metalloid to those atoms.", "Electrons between the atoms, as in an electride, count as an atom's unless the density has a maximum there.", "The values leave out spin–orbit coupling."], "caution": "The crystal's structure or ground state is in some doubt; see the notes after the results.", "values": {"mean_charges_e": {"Ni": -0.09, "Ir": -0.61, "Ga": 0.44}, "charges_of_unlike_sites_e": {"Ni1": 0.03, "Ni2": -0.14}, "mean_basin_volumes_Å3": {"Ni": 11.1, "Ir": 16.6, "Ga": 11.4}}, "structure": {"cell": {"a": 4.354, "b": 2.693, "c": 6.303, "beta": 99.48}, "sites": [["Ni", "1a", 0, 0, 0], ["Ni", "2m", 0.2597, 0, 0.6532], ["Ir", "1e", 0.5, 0.5, 0], ["Ga", "2n", 0.2215, 0.5, 0.3242]], "relaxed_in": "r²SCAN", "starting_structure": "a calculated one from the Alexandria database"}, "ground_state": {"method": "r²SCAN", "program": "our DFT code", "energy_above_hull_meV_per_atom": 71, "magnetic_order": "ferromagnetic", "kind_of_order_is_decided_in_this_method": false}, "notes_on_the_results": {"notes": ["The remaining notes are on the crystal's structure and ground state.", "The magnetic order is undecided, since the lowest states are too close to rank with confidence. DFT often gives a metal weak moments that the real one lacks, so this one's may not be real.", "Spin–orbit coupling takes the ground state's largest spin moment from 0.20 to 0.13 μB."]}, "run_times": {"this_property": ["Our DFT code, r²SCAN single point with Bader charges (6 atoms, 1,200 k-points, spin-polarised): 53 s on 16 vCPUs (AMD EPYC)."]}}